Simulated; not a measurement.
{"formula": "YAgF4", "space_group": "Cmmm", "property": "Bader charges", "method": {"name": "r²SCAN, with Bader's analysis of the density", "program": "our DFT code", "known_error": "In our tests on over 100 crystals, our DFT code's and VASP's mean charges of an element differed by 0.01 e in the median, and by about 0.3 e at most, in perchlorates, where our DFT code's match a calculation with all the electrons."}, "notes": ["A Bader charge is not an oxidation state: in a salt it's usually smaller, and in an alloy it also counts how the atoms share the space.", "Our own script averages the atoms' charges, and gives any maximum of the density on a bond between two like atoms of a non-metal or metalloid to those atoms.", "The remaining notes are on the crystal's structure and ground state.", "r²SCAN puts Cu's and Ag's filled d levels too high, so such a compound's gap is typically 1 to 2 eV too narrow, and can close."], "caution": "The crystal's structure or ground state is in some doubt; see the notes after the results.", "structure": {"cell": {"a": 7.475, "b": 7.699, "c": 3.585}, "sites": [["Ag", "2a", 0, 0, 0], ["Y", "2c", 0.5, 0, 0.5], ["F", "4h", 0.2151, 0, 0.5], ["F", "4i", 0, 0.329, 0]], "relaxed_in": "r²SCAN", "starting_structure": "a calculated one from the Alexandria database"}, "values": {"mean_charges_e": {"Ag": 0.81, "Y": 2.4, "F": -0.8}, "mean_basin_volumes_Å3": {"Ag": 20.4, "Y": 13.0, "F": 17.4}}, "ground_state": {"method": "r²SCAN", "program": "our DFT code", "energy_above_hull_meV_per_atom": 161, "magnetic_order": "none"}, "notes_on_the_results": {"notes": ["The remaining notes are on the crystal's structure and ground state.", "The crystal lies 161 meV per atom above another structure of this formula, one built by analogy with a form of KGdF₄, in space group Pnma."]}, "run_times": {"this_property": ["Our DFT code, r²SCAN single point with Bader charges (6 atoms, 350 k-points): 12 s on 4 vCPUs (Intel Xeon)."]}}